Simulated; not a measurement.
{"formula": "CuS", "space_group": "P6_3/mmc", "property": "the band gap in the modified Becke–Johnson potential, a semilocal stand-in for a hybrid", "method": {"name": "the mBJ potential, starting from the crystal as relaxed in r²SCAN", "program": "VASP 6.6.1", "run_in": "mBJ", "in_general": "Tran and Blaha's potential (2009) is made for gaps. It is self-consistent on the ground state's structure and magnetic order, without spin–orbit coupling. In our tests against measured gaps, it erred by 0.2 eV without bias for 29 common s–p semiconductors, where r²SCAN was 0.55 too low. mBJ averaged 0.7 too low for wide-gap insulators, 0.4 for empty d shells and 1.3 for copper(I). Open d shells can be far off. VASP gives the potential and its levels, and our own scripts find the band edges.", "caveats": ["The authors of mBJ fitted its two parameters to the measured band gaps of 23 solids, and this crystal may have been among them."]}, "structure": {"cell": {"a": 3.771, "c": 16.34}, "sites": [["Cu", "2c", "1/3", "2/3", 0.25], ["Cu", "4f", "1/3", "2/3", 0.6071], ["S", "2d", "1/3", "2/3", 0.75], ["S", "4e", 0, 0, 0.0643]], "relaxed_in": "r²SCAN", "starting_structure": "a measured one from the Crystallography Open Database"}, "values": {"band_gap_in_mBJ_in_eV": 0, "excess_of_the_least_direct_gap_over_the_band_gap_in_mBJ_in_eV": null}, "notes_on_the_results": {"notes": ["Band gap in mBJ, by VASP, on the structure that r²SCAN gave: none, so it is a metal. It was run without spin, as the ground state has no moments, so a gap that needs moments, as a Mott insulator's does, would be missed.", "The potential's strength c, which follows from the cell's mean of |∇ρ|/ρ, is 1.27. Becke and Johnson's own potential has c = 1.", "Band gap in r²SCAN itself, by our DFT code in the ground state: none, so it is a metal."]}, "run_times": {"this_calculation": ["VASP, mBJ ground state and band-edge search (12 atoms, 128 k-points): 4.5 min on 16 vCPUs (Intel Xeon)."]}}